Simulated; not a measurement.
{"formula": "Sc4ZnC2Sb", "space_group": "P-6m2", "property": "Bader charges", "method": {"name": "r²SCAN, with Bader's analysis of the density", "program": "our DFT code", "known_error": "In our tests on over 100 crystals, our DFT code's and VASP's mean charges of an element differed by 0.01 e in the median, and by about 0.3 e at most, in perchlorates, where our DFT code's match a calculation with all the electrons."}, "notes": ["A Bader charge is not an oxidation state: in a salt it's usually smaller, and in an alloy it also counts how the atoms share the space.", "Our own script averages the atoms' charges, and gives any maximum of the density on a bond between two like atoms of a non-metal or metalloid to those atoms.", "Electrons between the atoms, as in an electride, count as an atom's unless the density has a maximum there.", "The values leave out spin–orbit coupling.", "The remaining notes are on the crystal's structure and ground state.", "r²SCAN can give a metal moments that are too large, or that the real one lacks, and can choose the wrong order."], "caution": "The crystal's structure or ground state is in some doubt; see the notes after the results.", "values": {"mean_charges_e": {"Sc": 1.63, "Zn": -1.02, "C": -2.25, "Sb": -1.02}, "mean_basin_volumes_Å3": {"Sc": 10.9, "Zn": 28.2, "C": 18.3, "Sb": 31.6}}, "structure": {"cell": {"a": 3.384, "c": 14.125}, "sites": [["Sc", "2g", 0, 0, 0.3312], ["Sc", "2h", "1/3", "2/3", 0.1605], ["Zn", "1a", 0, 0, 0], ["C", "2i", "2/3", "1/3", 0.2474], ["Sb", "1d", "1/3", "2/3", 0.5]], "relaxed_in": "r²SCAN", "starting_structure": "a calculated one from the Open Quantum Materials Database"}, "ground_state": {"method": "r²SCAN", "program": "our DFT code", "energy_above_hull_meV_per_atom": 99, "magnetic_order": "ferromagnetic", "kind_of_order_is_decided_in_this_method": false}, "notes_on_the_results": {"notes": ["The remaining notes are on the crystal's structure and ground state.", "The magnetic order is undecided, since the lowest states are too close to rank with confidence."]}, "run_times": {"this_property": ["Our DFT code, r²SCAN single point with Bader charges (8 atoms, 900 k-points, spin-polarised): 1.9 min on 4 vCPUs (Intel Xeon)."]}}